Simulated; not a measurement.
{"film": "CoAl", "face": "CoAl(110)", "precursor": "Co2(CO)8", "co_reactants": ["Al(CH3)3"], "about": "A calculated cycle of thermal atomic layer deposition (ALD), in growth on one face of the film itself, so it says nothing of nucleation on another material. Its values are calculated, and use a measurement only where they say so. The precursor and the process may never have been tried, and volatility wasn't calculated. * marks an adsorbed species, (g) a gas and (s) a solid. Formulas show which atoms are joined, and no multiple bonds.", "caveat": "In rev-vdW-DF2's tests of this slab with Cl, CO and an adatom, a finer k-mesh than the energies' moved an energy of adsorption by up to 0.02 eV (0.8%), a wider cell (where the site was the same) by 0.006 eV (0.3%), and more held layers by 0.04 eV (1.9%), where the percentages are of those energies' mean size. The clean slab has no moment in rev-vdW-DF2, but r²SCAN+rVV10 has a magnetic state that is 41 meV an atom lower, which isn't used.", "series": ["Thermal ALD on CoAl(110) with Al(CH3)3, in which the metal's precursor changes", "Thermal ALD on CoAl(110) from Co2(CO)8, in which the co-reactant changes", "Thermal ALD from Co2(CO)8 and Al(CH3)3, in which the film or its face changes"], "conditions": "Co2(CO)8 at 10 Pa for 2 s, then Al(CH3)3 at 100 Pa for 10 s, each followed by 5 s in vacuum. Single Co(CO)4 units are in equilibrium with larger molecules, which are taken to land as such units with no barrier. Single Al(CH3)3 units are in equilibrium with larger molecules, which are taken to land as such units with no barrier.", "method": {"slab": "The slab was cut from the crystal at rev-vdW-DF2's lattice (a = 2.839 Å), and is 6.2 Å thick, with its lowest 50% of atoms held and Al and Co outermost. It's the face that NiAl and RhAl have lowest in rev-vdW-DF2, and its surface energy is 5% above that of CoAl's own lowest, (210), at the middle of the film's range of chemical potentials.", "dft": "Plane-wave PAW DFT in our DFT code. Each adsorbed fragment and each step was calculated alone on a slab about 11 to 14 Å wide. Learned potentials proposed poses and paths, and rev-vdW-DF2 gave the structures and the adsorbates' harmonic vibrations. r²SCAN+rVV10, optB88-vdW and RPBE are single points on those. optB88-vdW is close kin to rev-vdW-DF2, so their agreement shows little. RPBE has no dispersion, and can leave a molecule unbound on those structures, which acts as a false barrier to its landing, so its kinetics means little for bulky precursors. r²SCAN+rVV10 would make this slab a magnet, so for states with a moment it ran without spin, and rev-vdW-DF2's change with spin was added. ", "network": "The steps were listed by rule: the loss of each ligand, the scissions of small fragments, chosen transfers of H and of ligands, and the ways to volatile products. A step outside that list may be faster. A metal complex or silane that any of our cycles doses is taken only in the pose in which it lands, even where a step makes it on the face. Some have a form that is lower by 0.2 to about 2 eV, so such a step can be far too slow. No step here joins C* to C2*, which can matter. The co-reactant by itself runs on all this cycle's steps, which depend on the precursor's ligands, so its own deposit, and whether growth counts as self-limited, can differ greatly between cycles on one face.", "rates": "Harmonic transition-state theory, on the adsorbates' own modes less a saddle's lowest, with those under 50 cm⁻¹ raised to that, and ideal gases with their full entropy. There's no tunnelling, and equivalent paths count once. Diffusion and a molecule's landing in its adsorbed state are assumed to have no barrier. An atom joins or leaves a solid, with no barrier, as a bare adatom. On a flat face a lone one usually lies well above the solid, so the last ligand may leave more easily at a real step or island. A metal atom can also do so with one of the face's O, as at a kink, and in a further run with one halogen. Either can give etching, which may or may not be real. Where DFT's layers of a compound film's own elements, or of Al or Zn, gather into islands, atoms also pass straight between those and the solids, which can speed etching as well as growth, though a step's values are a lone adatom's. Other atoms first have to leave theirs.", "simulation": "Our own mean-field rate equations, with 15 sites a nm² and nothing fitted to measurements, ran from the clean face for up to 100 cycles. Residues can go on building up for thousands, so even a growth that isn't marked as still changing may later fall, or stop. By-products never return, one with a metal, Si or B but no C or H leaves no faster than its vapour pressure in that functional allows (where it isn't also a reactant, and the calculated solids and 100 Pa of O2 can make it up; RPBE's is often many powers of ten above the others', and can give false etching), and the face keeps its structure. In a cycle, residues stay on top and block the face, and a solid that their chemical potentials favour is only noted. The precursor was also run by itself, on the steps that all its cycles on this face share, and once more with its metal's carbides, nitrides, oxides and phosphides free to grow and one atomic layer of the film within reach. Any carbon of its own can also become graphite, with no barrier, in a third such run, and in no other. In those three its own O, and its N except on a nitride, are crowded as its other fragments are. No other solid has a surface of its own, so the model can miss the growth of an oxide that ends a real window. The cycles ended sooner only where they repeated exactly, or were very slow to integrate. Any others are marked as still changing if their deposit varied by over 5% plus 0.005 atoms a nm² in the last 30, unless they swing. A swing's mean can depend on the time steps. The metal and each calculated compound of the film's two elements can grow, with no barrier to nucleation or to mixing, though a bare metal atom reaches a compound only through its pure solid, and one atomic layer of the earlier film can react in each cycle, or in the whole of a reactant's run by itself. Many windows rest on that depth. Bare foreign adatoms that are under 1e-20 a site name no solid, unless the face also holds islands of them, or bare carbon chains.", "crowding": "A fragment's binding weakens as in DFT's layers of it, or of one with the same two or more atoms other than H, and steeply beyond the densest, which a small cell can make too sharp for a large ligand. Any other, and NH3, is raised by the layer's spreading pressure times its van der Waals footprint, and if it's volatile by at most its binding. Any attraction in DFT's layers is left out, unless single atoms gather into islands. A gas with a calculated vapour pressure counts as volatile above 1e-4 Pa, a sharp switch that can itself start or stop the growth. Only this cycle's own layers lend their curves, so another cycle on this face may crowd the same fragment differently. A molecule that may lie on top of the layer takes almost no room, so one that evaporates slowly can pile up past a layer. A metal complex's saddle is raised as its reactants are, and any other by the mean of its two sides. There are no hydrogen bonds between unlike species, so NH3 and H2O are hindered too much. In 5678 of our rev-vdW-DF2 calculations of a fragment or a saddle in a layer of another, made after this rule was chosen, the mean rise was 0.52 eV, and 0.80 eV by this rule, whose mean error was 0.50 eV (77% of the rises' mean size). 40% of those layers were of O, CO, Cl or F, and 75% on pure metals. A full layer can jam, since a step's products need their whole size in it, which can give a false lack of growth. Growth can be very sensitive to those sizes: making one residue 7% smaller cut one cycle's a hundredfold, and giving fragments that differ only in H their own sizes, in place of one, moved some onsets by over 200 K, in several functionals alike. The model also assumes that H crowds only H, that bare metal atoms crowd only each other, that a co-reactant's own O, N, halogen, Si, B, Al or Zn species crowd only each other (but for O beside a halide or oxide precursor), and that all the rest crowd each other. In DFT's layers those groups do crowd each other. The assumption stands in for a real layer's defects and for reactions on top of it, so the groups' amounts can add up to more than a real face holds. One further run has a single group."}, "checks_against_measurements": ["This model missed our pass mark against published processes (70% of each outcome right, and temperatures within 50 K, better than guessing their median and 75% in order). So did an earlier version, whose cases guided its changes. It ran at its own doses, on flat faces, and is fitted to no case, but wasn't built blind to any. Growth counted, self-limited or not, at any temperature that the paper tried, unless one foreign solid stayed favoured. The figures are rev-vdW-DF2's. Its new cases are too few for a pass. Of 6 processes that grew the metal, it grew it in 3, but all of those are just old cases with one more dose. In 6 that grew an oxide or a nitride, it grew no metal, but nothing else either. For 7 precursors, its temperatures of decomposition were a mean 219 K from the published ones (42% of the absolute temperature; +162 K with its sign), or 120 K (23%; +40 K) if their carbon can become graphite, against 85 K for guessing their median. Many of the published ones are only upper bounds, and one is disputed. On the old cases, which are no test of the changes, it grew the metal in 19 of the 24 that did (RPBE in 4, and rev-vdW-DF2 in 2 if every adsorbate crowds every other), and wrongly in 3 of the 11 that didn't. It was off by 78 K (16%; +58 K) in 18 lowest reported temperatures of growth, against 47 K for guessing, and by 267 K (50%; +255 K) in 8 of decomposition, or 126 K (24%; +37 K) with graphite, against 86 K. Temperatures outside 50 to 650 °C count as those ends, and without graphite 9 of the 15 precursors didn't decompose below 650 °C. Most of the processes that grew the metal burn the ligands of Ru, Rh or Ir, and none confirms the model's growth from a chloride, or of a silicide or an aluminide.", "Against the tabulated enthalpies of 26 whole reactions of 12 precursors (halides, carbonyls and RuO₄), for each molecule of precursor, the mean absolute error was 1.57 eV (47% of the mean size) in rev-vdW-DF2, 1.59 (47%) in r²SCAN+rVV10, 1.94 (57%) in optB88-vdW and 1.76 (52%) in RPBE. Every one was too far uphill in every method, so the methods' spread doesn't show this error. VASP repeated three of them in all but RPBE, and was a further 0.05 to 0.36 eV uphill (2% to 13% of the error). In rev-vdW-DF2, 93 differences between them of over 0.3 eV (5.1 on average) were 15% off, and 95% had the right sign. So rev-vdW-DF2 missed our pass mark (0.5 eV and 15%). For 3 that burn two precursors' ligands, the mean absolute error was 5.53 eV (8.9% of the mean size) in rev-vdW-DF2, 4.46 (7.1%) in r²SCAN+rVV10, 5.67 (9.1%) in optB88-vdW and 4.88 (7.8%) in RPBE. So rev-vdW-DF2 missed our pass mark (the same).", "Against 15 barriers of small molecules on Ru, Rh, Ir and NiAl, derived from measurements (three are those of functionals that match molecular beams, one of them RPBE), the mean absolute error was 0.41 eV (46% of the mean size) in rev-vdW-DF2, 0.50 (55%) in r²SCAN+rVV10, 0.35 (39%) in optB88-vdW and 0.16 (18%) in RPBE. On average rev-vdW-DF2 put the 7 from the gas 0.56 eV (77%) too low, the 5 splittings on the surface 0.29 eV (31%) too low and the 3 recombinations 0.28 eV (22%) too high. In rev-vdW-DF2, 29 differences between them of over 0.2 eV (0.87 on average) were 58% off, and 86% had the right sign. So rev-vdW-DF2 missed our pass mark (0.2 eV and 25%, with differences under 50% off and 85% right in sign). RPBE met it. Trends between faces are barely tested. No measured case had a halogen, a precursor or a large ligand, or was on Mo or a silicide.", "Against 9 binding energies of H, O and small molecules on Ru, Rh and Ir, derived from measurements, the mean absolute error was 0.33 eV (29% of the mean size) in rev-vdW-DF2, 0.49 (43%) in r²SCAN+rVV10, 0.33 (29%) in optB88-vdW and 0.29 (25%) in RPBE. In rev-vdW-DF2, all of them were too strong. RPBE's error is mostly that of NH₃ and two alkanes, which it binds too weakly or not at all. In rev-vdW-DF2, 7 differences between them of over 0.2 eV (0.61 on average) were 25% off, and 100% had the right sign. So rev-vdW-DF2 missed our pass mark (0.2 eV and 25%, with differences under 50% off and 85% right in sign). Trends between faces are barely tested. No measured case had a halogen, a precursor or a large ligand, or was on Mo or a compound."], "this_network": {"fragments": 40, "steps": {"with a saddle": 56, "with no saddle on their lowest proposed path": 3, "with an estimated top": 1}, "layers": 13}, "how_steps_are_given": "Each functional's list is the reaction energy and the barrier (electronic, in eV), and log10 of the rate constant per second at 200, 300 and 400 °C. All are for the bare face, and count from reactants that lie apart, so crowding changes them. A rate is the constant times each reactant's coverage, and a landing's is for one site at its dose's pressure. The bonds and the prefactor are rev-vdW-DF2's, and the prefactor goes with the electronic barrier at 300 °C. The lists of fastest steps rank only scissions, chosen transfers and desorption, and not additions or most other reverse steps, which may be faster.", "cycle": {"simulation": "rev-vdW-DF2's at 75 °C", "outcome": "unlimited growth, off the film's composition, with solid C favoured", "its last cycle's balance for each Co atom, to two figures, without traces but with side reactions, which an endless supply of gas can make huge": "0.5 Co2(CO)8(g) → Co(s) + 4 CO(g)", "doubt": "For its gases to leave at 75 °C, the model's crowding has to weaken their binding: CO's by at least 1.1 eV. On a real face they may stay, or react in another way.", "route": "One closed route along that cycle's net flows, for one unit of Co. Others run beside it, so its net reaction needn't be the balance. On balance this route takes up no Al(CH3)3.", "net": {"reaction": "1/2 Co2(CO)8(g) → Co(s) + 4 CO(g)", "electronic energy, and free energy at 200, 300 and 400 °C with each gas at 1 bar, in eV": {"rev-vdW-DF2": [3.22, 0.56, 0.05, -0.44], "r²SCAN+rVV10": [3.19, 0.53, 0.03, -0.47], "optB88-vdW": [3.13, 0.47, -0.04, -0.53], "RPBE": [2.66, 0.0, -0.51, -1.01]}, "agreement": "The functionals disagree on the sign at 300 °C, where they differ by up to 0.56 eV, or 356% of its mean size.", "by_other_methods": {"about": "Enthalpy at 298 K, partly from measurement. The gases and the solid's free atoms are in each method, in Gaussians, with rev-vdW-DF2's vibrations. The atoms condense by their elements' measured enthalpies of sublimation (CRC Handbook, 2000), and a compound forms from its elements in rev-vdW-DF2. It has no spin–orbit coupling, whose lowering of a heavy atom would put deposition further downhill. No rate or simulation uses it. Against the tabulated enthalpies of 12 reductions of gaseous halides and oxides by H₂, the mean absolute error was 0.46 eV (20% of the mean size) in ωB97M-V, 0.55 (23%) in ωB97M(2) and 0.35 (15%) in CCSD(T). So ωB97M-V missed our pass mark (0.5 eV and 15%). On the 26 reactions by which the slabs' methods were checked, the mean absolute error was 0.72 eV (21% of the mean size) in ωB97M-V, 0.85 (25%) in ωB97M(2) and 0.32 (9.4%) in CCSD(T). On the 3 that burn ligands, the mean absolute error was 1.68 eV (2.7% of the mean size) in ωB97M-V, 1.68 (2.7%) in ωB97M(2) and 0.32 (2.1%) in CCSD(T) (on the 1 that gave a value). No scored case had Rh or Ir. The double hybrid ωB97M(2) can break down on Ni and Co complexes: it gives 4.0 eV for Ni(CO)4 → Ni + 4 CO, over twice CCSD(T)'s 1.9. No scored case had Co.", "enthalpy_at_25_°C_eV": {"ωB97M-V": 0.33, "ωB97M(2)": 4.22}}}, "doses": [{"dose": "Co2(CO)8", "sum": "1/2 Co2(CO)8(g) → Co(s) + 4 CO(g)", "steps": [{"step": "Co2(CO)8(g) → 2 Co(CO)4*", "times": "1/2", "rev-vdW-DF2": [-6.09, 0.0, 3.6, 2.5, 0.4], "r²SCAN+rVV10": [-6.67, 0.0, 2.9, 0.5, -1.3], "optB88-vdW": [-5.91, 0.0, 3.5, 2.0, -0.1], "RPBE": [-3.89, 0.0, -2.9, -4.4, -5.5]}, {"step": "Co(CO)4* → Co(CO)3* + CO*, with no saddle by assumption", "note": "Many starts of Co(CO)4* fell apart as they relaxed on the learned potential PET-MAD, so the simulation lets it split and rejoin with no saddle, beside any path that has one. DFT didn't test that.", "reaction_energy_eV": {"rev-vdW-DF2": -0.88, "r²SCAN+rVV10": -0.96, "optB88-vdW": -0.86, "RPBE": -0.92}}, {"step": "Co(CO)3* → Co(CO)2* + CO*", "rev-vdW-DF2": [-0.7, 0.38, 9.4, 10.1, 10.5], "r²SCAN+rVV10": [9.5, 10.1, 10.6], "optB88-vdW": [-0.62, 9.5, 10.2, 10.6], "RPBE": [-0.7, 0.24, 10.9, 11.3, 11.6], "bonds_at_the_saddle": "Co–O 2.69 Å", "log10_prefactor": 13.4}, {"step": "Co(CO)2* → Co(CO)* + CO*", "rev-vdW-DF2": [0.15, 0.57, 7.1, 8.1, 8.9], "r²SCAN+rVV10": [0.49, 7.9, 8.8, 9.4], "optB88-vdW": [0.09, 0.56, 7.2, 8.2, 8.9], "RPBE": [-0.08, 0.57, 7.0, 8.1, 8.8], "bonds_at_the_saddle": "Co–C 2.86 Å", "log10_prefactor": 13.1}, {"step": "Co(CO)* → Co* + CO*", "rev-vdW-DF2": [-0.53, 0.06, 11.8, 11.9, 12.0], "r²SCAN+rVV10": [-0.5, 0.07, 11.7, 11.8, 11.9], "optB88-vdW": [-0.53, 0.06, 11.8, 11.9, 12.0], "RPBE": [-0.6, 0.1, 11.4, 11.6, 11.7], "bonds_at_the_saddle": "Co–C 2.19 Å", "log10_prefactor": 12.5}, {"step": "CO* → CO(g)", "times": "4", "rev-vdW-DF2": [2.3, 2.3, -7.9, -3.8, -0.9], "r²SCAN+rVV10": [2.53, 2.53, -10.3, -5.8, -2.6], "optB88-vdW": [2.23, 2.23, -7.1, -3.2, -0.4], "RPBE": [1.9, 1.9, -3.6, -0.3, 2.1], "log10_prefactor": 16.4}, {"step": "Co* → Co(s)", "note": "r²SCAN+rVV10's energy is left out, since the adatom's borrowed change with spin wouldn't cancel against the solid's own. That functional's simulation still uses it.", "reaction_energy_eV": {"rev-vdW-DF2": -0.96, "optB88-vdW": -0.91, "RPBE": -0.7}}]}]}, "competing_reactions": {"fastest_steps_of_each_reactant_and_ligand": {"Co(CO)4*": [{"step": "Co(CO)4* → Co(CO)3* + CO*, with no saddle by assumption", "values": "as above"}, {"step": "Co(CO)4* → Co(CO)3* + CO*", "note": "Its lowest proposed path had no saddle. Any further barrier is the height of a pose on that path over the lowest one.", "rev-vdW-DF2": [-0.88, 0.1, 11.3, 11.5, 11.6], "r²SCAN+rVV10": [-0.96, 0.08, 11.5, 11.7, 11.8], "optB88-vdW": [-0.86, 0.06, 11.7, 11.9, 12.0], "RPBE": [-0.92, 0.09, 11.4, 11.6, 11.7], "log10_prefactor": 12.4}, {"step": "Co(CO)4* → Co(CO)4(g)", "rev-vdW-DF2": [3.9, 3.9, -22.2, -15.1, -10.2], "r²SCAN+rVV10": [4.07, 4.07, -24.0, -16.6, -11.4], "optB88-vdW": [3.78, 3.78, -20.9, -14.0, -9.2], "RPBE": [2.41, 2.41, -6.3, -2.0, 1.0], "log10_prefactor": 19.2}], "Al(CH3)3*": [{"step": "Al(CH3)3* → Al(CH3)2* + CH3*", "note": "Its top is the highest of several saddles.", "rev-vdW-DF2": [-0.59, 0.06, 11.9, 12.0, 12.0], "r²SCAN+rVV10": [-0.49, 0.08, 11.6, 11.8, 11.8], "optB88-vdW": [-0.59, 0.08, 11.6, 11.7, 11.8], "RPBE": [-0.69, 0.09, 11.5, 11.7, 11.8], "bonds_at_the_saddle": "Al–C 2.30 Å", "log10_prefactor": 12.5}, {"step": "Al(CH3)3* → Al(CH3)3(g)", "rev-vdW-DF2": [1.33, 1.33, 5.2, 7.5, 9.0], "r²SCAN+rVV10": [1.7, 1.7, 1.2, 4.2, 6.3], "optB88-vdW": [1.21, 1.21, 6.4, 8.5, 9.9], "RPBE": [13.0, 13.1, 13.1], "log10_prefactor": 19.1}], "CO*": [{"step": "CO* → CO(g)", "values": "as above"}, {"step": "CO* → C* + O*", "rev-vdW-DF2": [0.25, 1.95, -8.1, -4.6, -2.2], "r²SCAN+rVV10": [0.12, 2.02, -9.0, -5.3, -2.8], "optB88-vdW": [0.19, 1.94, -8.1, -4.6, -2.2], "RPBE": [0.82, 2.34, -12.3, -8.1, -5.1], "bonds_at_the_saddle": "C–O 1.75 Å", "log10_prefactor": 12.5}], "CH3*": [{"step": "CH3* → CH2* + H*", "rev-vdW-DF2": [-0.11, 0.39, 9.9, 10.5, 10.9], "r²SCAN+rVV10": [-0.19, 0.43, 9.5, 10.2, 10.6], "optB88-vdW": [-0.01, 0.43, 9.4, 10.1, 10.6], "RPBE": [-0.02, 0.44, 9.4, 10.1, 10.5], "bonds_at_the_saddle": "C–H 1.72 Å", "log10_prefactor": 13.9}, {"step": "CH3* → CH3(g)", "rev-vdW-DF2": [2.3, 2.3, -7.2, -3.0, -0.2], "r²SCAN+rVV10": [2.32, 2.32, -7.3, -3.2, -0.3], "optB88-vdW": [2.18, 2.18, -5.8, -1.9, 0.8], "RPBE": [1.69, 1.69, -0.7, 2.3, 4.4], "log10_prefactor": 17.2}]}, "the_precursor_alone": {"about": "One dose and purge of the precursor on the clean face at 400 °C, in rev-vdW-DF2's simulation.", "gases_given_off_less_taken_up_per_nm2": {"CO(g)": 620000, "Co(CO)4(g)": -160000, "Co2(CO)8(g)": -81}, "left_on_each_nm2": {"CO*": 2.1, "Co*": 0.31, "C*": 0.08, "O*": 0.08}, "one_of_its_routes": "Co(CO)4(g) → Co(s) + 4 CO(g)", "steps": [{"step": "Co(CO)4(g) → Co(CO)4*", "rev-vdW-DF2": [-3.9, 0.0, 2.8, 3.7, 3.7], "r²SCAN+rVV10": [-4.07, 0.0, 3.7, 3.7, 3.7], "optB88-vdW": [-3.78, 0.0, 3.1, 3.7, 3.7], "RPBE": [-2.41, 0.0, 3.8, 3.7, 3.7]}, {"step": "Co(CO)4* → Co(CO)3* + CO*, with no saddle by assumption", "values": "as above"}, {"step": "Co(CO)3* → Co(CO)2* + CO*", "values": "as above"}, {"step": "Co(CO)2* → Co(CO)* + CO*", "values": "as above"}, {"step": "Co(CO)* → Co* + CO*", "values": "as above"}, {"step": "CO* → CO(g)", "times": "4", "values": "as above"}, {"step": "Co* → Co(s)", "values": "as above"}]}, "by_thermodynamics": {"about": "Each reactant's most favourable overall reaction by itself or with the film, whatever its rate, among the calculated solids and this network's gases, by rev-vdW-DF2's free energy at 300 °C.", "Co2(CO)8": {"reaction": "8/3 CoAl(s) + Co(CO)4(g) → 4/3 Al2O3(s) + 11/3 Co(s) + 4 C(s)", "electronic energy, and free energy at 200, 300 and 400 °C with each gas at 1 bar, in eV": {"rev-vdW-DF2": [-13.16, -11.29, -10.92, -10.54], "r²SCAN+rVV10": [-14.86, -12.98, -12.61, -12.24], "optB88-vdW": [-13.79, -11.92, -11.55, -11.17], "RPBE": [-9.56, -7.69, -7.32, -6.94]}, "agreement": "The functionals agree on the sign at 300 °C, where they differ by up to 5.29 eV, or 50% of its mean size."}, "Al(CH3)3": {"reaction": "Al(CH3)3(g) → 1/4 Al4C3(s) + 9/4 CH4(g)", "electronic energy, and free energy at 200, 300 and 400 °C with each gas at 1 bar, in eV": {"rev-vdW-DF2": [-1.58, -1.92, -1.98, -2.05], "r²SCAN+rVV10": [-1.71, -2.04, -2.11, -2.17], "optB88-vdW": [-1.54, -1.87, -1.94, -2.01], "RPBE": [-1.28, -1.62, -1.69, -1.75]}, "agreement": "The functionals agree on the sign at 300 °C, where they differ by up to 0.42 eV, or 22% of its mean size."}}, "decomposition_in_the_gas": {"method": "Single points in Gaussian bases in our DFT code, on PBE0-D3(BJ) structures, for the single steps that a search with the learned potential OrbMol-v2 found likeliest. Saddles have transition-state theory's rates, and bonds that break without one a ceiling, from rejoining at every collision. The rates are for 10 Pa of the vapour in 100 Pa of N2, and are forward ones alone, so less is lost where the products rejoin. Surfaces, chains and routes of several steps aren't counted, and can be far faster. Against 5 measured rates of silanes' and aluminium alkyls' eliminations at high pressure, the rates were off by a mean factor of 18.1 in ωB97M-V, 19.8 in PBE0-D3(BJ) and 86.0 in r²SCAN-D4. As free-energy barriers, in ωB97M-V, 8 differences between them of over 0.2 eV (0.68 on average) were 29% off, and 100% had the right sign. So ωB97M-V missed our pass mark (tenfold, with differences under 50% off and 85% right in sign). No transition metal's rate was checked, nor the slowing at low pressure. These rates aren't in the simulation.", "Co2(CO)8": {"fastest_at_400_°C": "Co(CO)4 → Co(CO)3 + CO", "doubts": ["Some of these results are doubtful; see the notes after them."], "log10 of a ceiling on the calculated channels' forward rate per second at 200, 300 and 400 °C": {"ωB97M-V": [3.9, 5.0, 5.7], "PBE0-D3(BJ)": [2.6, 4.2, 5.1], "r²SCAN-D4": [4.0, 2.8, 4.0], "ωB97M(2)": [-4.2, -0.1, 2.8], "CCSD(T)": [4.8, 3.4, 4.5]}, "note": "The rate also counts the bridged molecule's own channels, which fade as it splits, so it can fall with temperature.", "notes_on_the_results": {"doubts": ["ωB97M-V's energy of Co(CO)4 → Co(CO)3 + CO is 36 kJ/mol below CCSD(T)'s 147 (both electronic), so the main value is unsure.", "Either side may be wrong."]}}, "Al(CH3)3": {"fastest_at_400_°C": "Al(CH3)3 → Al(CH3)2 + CH3", "log10 of a ceiling on the calculated channels' forward rate per second at 200, 300 and 400 °C": {"ωB97M-V": [-21.6, -14.8, -9.9], "PBE0-D3(BJ)": [-18.9, -12.6, -8.1], "r²SCAN-D4": [-17.6, -11.4, -7.1], "ωB97M(2)": [-21.1, -14.3, -9.6], "CCSD(T)": [-20.3, -13.7, -9.0]}}}}, "simulated_growth": {"about": "Simulated every 25 °C. Growth is the metal's atoms a nm² in the last cycle, and counts from 0.15. It's unlimited, as in chemical vapour deposition, if it's over 30 or if a dose of the precursor by itself still deposits over a quarter as much after 200 to 1,900 s of it, on the shared steps, which lack any traps or routes that this cycle's add. That deposit may then still be changing, by tenfold or more. What one reactant deposits otherwise is named at about that share, and etching is a net loss of the metal. Such rates assume an endless supply of gas. Self-limited growth needn't be saturated, since the cycle may clear the residues that stop a reactant by itself. A window is where growth is self-limited, the metal's share of the deposit is within 9 at.% of the film's, the precursor doesn't go on depositing with its residues, and no foreign solid is named. One is named only if it's favoured at the end of every dose (in unlimited growth, of the precursor's), among the elements and the incomplete set of compounds, nearly all binary, that were calculated. The face also has to hold over one atom a nm² of each of its foreign elements, even if only in whole ligands, so a solid may be favoured within a window too. Of several, the one that gains most for each of its atoms is named, though another may be more stable. All four functionals put every checked deposition from a halide, a carbonyl or RuO4 too far uphill, by about half of its enthalpy's mean size, so a lack of growth, or etching, may be false even where they agree.", "doubt": "Any metal from the precursor by itself grows at this compound face's rates, though it would soon cover the face, so such growth may be false. The precursor's carbon has no sink in the model's main runs, so any that stays shuts the face, and limits the growth by assumption. A lack of deposition by the precursor alone, or a window's upper end, is therefore no sign that it's stable. In the other limit, if its carbon can also become graphite with no barrier, which may be too easy, the precursor alone first goes on depositing at 75 °C in rev-vdW-DF2. Only bare C atoms and chains become graphite, so any other fragments can jam the face, and delay that by over 100 K.", "rev-vdW-DF2": {"outcomes": {"50 °C": "no growth of CoAl, with solid C favoured", "75 to 450 °C": "unlimited growth, off the film's composition, with solid C favoured", "475 to 650 °C": "unlimited growth, with solid C favoured"}, "°C": [100, 150, 200, 250, 300, 350, 400], "Co in a cycle": [5.6, 270, 5800, 54000, 170000, 160000, 160000], "Al in a cycle": [0, 0.14, 3.4, 40, 410, 2900, 16000], "Co from the precursor alone, with no sink for its carbon": [6.6, 290, 5900, 63000, 170000, 160000, 160000], "Co from the precursor alone, if its residues can form solids, and its carbon graphite, with no barrier": [6.6, 290, 5900, 63000, 170000, 160000, 160000], "atoms from Al(CH3)3 alone, in one dose after a long exposure of the clean face": [0, 0, 0.02, 0.31, 2.7, 16, 60], "C left in broken ligands by its first dose": [0, 0, 0, 0, 0, 0, 0.08], "at_50_°C_where_the_cycles_give_no_growth": {"left_on_each_nm2": {"H*": 7.5, "Al(CH3)*": 6.8, "CO*": 5.8, "C2H2*": 2.3}, "most_limiting_step": "CO* → CO(g), in the dose and purge of Co2(CO)8. Its barrier on the bare face is 2.30 eV. Made ten times faster both ways, it raises the growth a few cycles later from 0.14 to 0.76, the most of 3 tried that pile up no residue. Over the last 20 of 200 more cycles the mean growth is 0.76 with that haste, and 0.14 without."}}, "r²SCAN+rVV10": {"outcomes": {"50 to 75 °C": "no growth of CoAl, with solid C favoured", "100 to 500 °C": "unlimited growth, off the film's composition, with solid C favoured", "525 to 650 °C": "unlimited growth, with solid C favoured"}, "°C": [100, 150, 200, 250, 300, 350, 400], "Co in a cycle": [160000], "Al in a cycle": [0, 0.012, 0.51, 6.4, 72, 560, 3500], "Co from the precursor alone, with no sink for its carbon": [160000], "Co from the precursor alone, if its residues can form solids, and its carbon graphite, with no barrier": [160000], "atoms from Al(CH3)3 alone, in one dose after a long exposure of the clean face": [0, 0, 0, 0.026, 0.44, 4.0, 27], "still_changing_in_the_last_cycle": "150 °C", "C left in broken ligands by its first dose": [0, 0, 0, 0, 0, 0, 0], "at_75_°C_where_the_cycles_give_no_growth": {"left_on_each_nm2": {"H*": 8.8, "Al(CH3)*": 7.5, "CO*": 4.9, "C2H2*": 3.0}, "most_limiting_step": "CO* → CO(g), in the dose and purge of Co2(CO)8. Its barrier on the bare face is 2.53 eV. Made ten times faster both ways, it raises the growth a few cycles later from 0.025 to 0.16, the most of 5 tried that pile up no residue. Over the last 20 of 200 more cycles the mean growth is 0.15 with that haste, and 0.025 without."}}, "optB88-vdW": {"outcomes": {"50 to 500 °C": "unlimited growth, off the film's composition, with solid C favoured", "525 to 650 °C": "unlimited growth, with solid C favoured"}, "°C": [100, 150, 200, 250, 300, 350, 400], "Co in a cycle": [16, 680, 12000, 86000, 170000, 160000, 160000], "Al in a cycle": [0, 0.016, 0.72, 7.6, 84, 680, 4200], "Co from the precursor alone, with no sink for its carbon": [16, 680, 13000, 170000, 160000, 160000], "Co from the precursor alone, if its residues can form solids, and its carbon graphite, with no barrier": [16, 680, 13000, 170000, 160000, 160000], "atoms from Al(CH3)3 alone, in one dose after a long exposure of the clean face": [0, 0, 0.024, 0.049, 0.45, 2.7, 11], "C left in broken ligands by its first dose": [0, 0, 0, 0, 0, 0.0071, 0.052]}, "RPBE": {"outcomes": {"50 to 650 °C": "unlimited growth, off the film's composition, with solid C favoured"}, "°C": [100, 150, 200, 250, 300, 350, 400], "Co in a cycle": [1600, 21000, 180000, 170000, 160000, 160000], "Al in a cycle": [0, 0, 0, 0.021, 0.47, 5.3, 22], "Co from the precursor alone, with no sink for its carbon": [1600, 22000, 140000, 180000, 170000, 160000, 160000], "Co from the precursor alone, if its residues can form solids, and its carbon graphite, with no barrier": [1600, 22000, 140000, 180000, 170000, 160000, 160000], "atoms from Al(CH3)3 alone, in one dose after a long exposure of the clean face": [0, 0, 0, 0, 0.23, 2.4, 8.9], "C left in broken ligands by its first dose": [0, 0, 0, 0, 0, 0, 0]}, "rev-vdW-DF2, if every adsorbate crowds every other": {"50 °C": "unlimited growth, off the film's composition", "75 to 650 °C": "unlimited growth, off the film's composition, with solid C favoured"}}, "one_simulated_cycle": {"about": "Cycle 100 of rev-vdW-DF2's simulation at 75 °C, on each nm². Only the largest amounts are given.", "doses": [{"dose": "Co2(CO)8", "gases_given_off_less_taken_up": {"CO(g)": 3.6, "Co2(CO)8(g)": -0.46}, "left_after_its_purge": {"Al(CH3)*": 7.1, "CO*": 5.5, "H*": 5.2, "C2H2*": 2.5}, "change_in_solids": {"Co(s)": 0.91}}, {"dose": "Al(CH3)3", "gases_given_off_less_taken_up": {"CO(g)": 0.036}, "left_after_its_purge": {"Al(CH3)*": 7.1, "CO*": 5.5, "H*": 5.2, "C2H2*": 2.5, "CH*": 0.05}, "change_in_solids": {}}]}, "simulated_window_up_to_400_°C": {"rev-vdW-DF2": "none", "r²SCAN+rVV10": "none", "optB88-vdW": "none", "RPBE": "none", "agreement": "No functional has one.", "rev-vdW-DF2, if every adsorbate crowds every other": "none"}}